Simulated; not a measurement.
{"formula": "La3Ni2Sn3", "space_group": "Cmcm", "property": "optical response and colour of a metal", "method": {"name": "r²SCAN", "program": "dft", "known_error": "In our tests on 21 metals, its reflectance near 633 nm missed the measured one by 4 percentage points in the median, but by 19 to 28 in copper, TiN and AuAl₂, and in an earlier test by 38 in VN."}, "notes": ["The spectrum is that of independent particles, without local fields or spin–orbit coupling. The free electrons' damping isn't calculated, but taken as 0.1 eV. The transitions between bands are smeared by 0.1 eV, and their lifetimes, which would smooth peaks and dips, are left out.", "A reflectance is a flat surface's at normal incidence, and the colour is that of its mirror reflection in daylight. They and ε are means over polarisations. The film is free-standing and has that mean ε, and the sunlight is AM1.5G. The sphere is far smaller than the wavelength, and a value for a range is a mean over photon energy.", "r²SCAN misplaces the f levels of La, so the transitions from or to them are unreliable.", "The lowest plasmon is taken as the first energy at which ε₁ rises through zero with an ε₂ under 2, or under 5 if that zero is sharp. The strongest peak of energy loss can lie far higher. Over 8 eV ε₁ often grazes zero, so the plasmon can be many eV wide, and another zero could have counted. Its energy hasn't been tested against measurement."], "structure": {"cell": {"a": 4.576, "b": 11.301, "c": 15.57}, "sites": [["La", "4c", 0, 0.1323, 0.25], ["La", "8f", 0, 0.4165, 0.1082], ["Ni", "8f", 0, 0.2971, 0.6023], ["Sn", "4c", 0, 0.8309, 0.25], ["Sn", "8f", 0, 0.1357, 0.0368]], "relaxed_in": "r²SCAN", "starting_structure": "a calculated one from the Alexandria database"}, "values": {"unscreened_plasma_energy_of_free_electrons_eV": 2.28, "least_unscreened_plasma_energy_over_polarisations_eV": 1.91, "polarisation_of_plasmon_and_onset": "along a", "lowest_plasmon_eV": 12.83, "interband_onset_eV": null, "reflectance_percent": {"450 nm": 49, "550 nm": 47, "633 nm": 48, "650 nm": 48}, "permittivity_at_633_nm": {"ε1": 5.2, "ε2": 18}, "interband_ε2": {"0.5 eV": 39, "0.75 eV": 33, "1 eV": 25, "1.25 eV": 19, "1.5 eV": 19, "2 eV": 18, "3 eV": 12, "5 eV": 8.0}, "colour_CIELAB": {"L*": 75, "a*": 1, "b*": -1, "C*": 1}, "sunlight_absorbed_by_an_opaque_piece_percent": 50, "daylight_through_a_10_nm_film_percent": 26, "width_of_hyperbolic_range_eV": 0.0, "absorption_of_a_small_sphere_in_water_um2_per_um3": {"400 to 700 nm": 15, "700 to 1350 nm": 5.5}, "mean_interband_ε2_from_800_to_2500_nm": 26}, "ground_state": {"method": "r²SCAN", "program": "dft", "energy_above_hull_meV_per_atom": 19, "magnetic_order": "none"}, "notes_on_the_results": {"notes": ["The free electrons' plasma energy is 2.28 eV (2.7 along a, 2.1 along b and 1.9 along c). The plasmon is given for light polarised along a, where the crystal conducts best. That polarisation's ε₁ first rises through zero at 0.58 eV, but with an ε₂ of 29 that is too damped to count as a plasmon. The lowest zero that is sharp, or has little loss, is the plasmon at 12.83 eV.", "For light polarised along a, the ε₂ of the transitions between bands is already over 1 at 0.3 eV, the lowest energy that is looked at, so no onset is given. A clear window, in which it stays under 1 just above the plasmon, is looked for only where the plasmon lies under 5 eV.", "The absorption of a small sphere of it in water has no strong, clear peak between 0.5 and 5 eV, but rises to 61 μm² per μm³ by 5 eV. The sphere's plasmon needs ε₁ near −3.5 and a small ε₂.", "From 2.56 eV to 3.41 eV, ε₁ is negative for one polarisation and positive for another, and that is the widest of several such stretches. But to count as hyperbolic it has to be larger in size than ε₂ in both, and no such range is 0.05 eV wide. Within that stretch it comes nearest at 2.66 eV, where ε is 1.5 + 15i along a, −2.3 + 17i along b and 1.9 + 15i along c."]}, "run_times": {"this_property": ["r²SCAN single point with independent-particle optics (16 atoms, 160 k-points, 40-point k-mesh for the optics, 315 bands, k·p interpolation between the k-points): 1.8 min on 16 vCPUs (AMD EPYC)."]}}